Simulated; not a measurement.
{"material": "amorphous SiO₂/largely crystalline HfO₂ with an oxide layer of 75% V and 25% Nb", "family": "dipole layers between amorphous silica and largely crystalline hafnia", "design": {"dopant": "V", "codopant": "Nb", "share": 25}, "added_cations_1e14_per_cm2": {"Nb": 1.81, "V": 5.44}, "method": "Learned potentials made this structure. NEP89 quenched the two films, and PET-MAD relaxed them, and then, with every mass set to 25 u, melted the middle of the stack at 5000 K, held it at 3200 K for 4.5 ps, cooled it to 1400 K in 9 ps and then to 100 K, and relaxed it. r²SCAN at 500 eV (PAW, Γ point, dipole correction) then relaxed it for up to 12 steps, towards 0.12 eV/Å. Atoms tagged 0 stayed where the potentials put them, and those tagged 2 moved as one body. The undoped stacks' and crystalline oxides' values were calculated beforehand in the DFT code, with the same PAW files. A threshold shift is the vacuum step of a blank, which is the same stack with a layer of HfO₂, less this stack's.", "check_against_measurements": "This method missed its check: for six elements, differences between mean shifts were 0.32 V off, where 0.25 was allowed and predicting no change gives 0.44. That supports a large change's direction, and not its size. The other quantities are unchecked. No measured shift was compared for Nb. No measured shift was compared for V.", "limits": "There is no silicon channel, gate metal or fixed charge, and the layer was put at the interface by hand. The potentials have no explicit long-range electrostatics. PET-MAD's energies favour large dipoles more than r²SCAN's do, so it probably exaggerates differences between layers. The slab's free faces can set its gap. The melt's height is fixed by an assumed volume for each oxide, which the added thickness mostly repeats.", "note": "This is one small glass. Its step scatters from glass to glass by 0.6 to 1.2 V, depending on the layer, so only the mean of many is a prediction. A state's shares are as the DFT code divides it among the atoms, and another division would give other shares.", "zero_of_the_shifts": "The blank only adds HfO₂ to HfO₂, which should shift nothing, yet its vacuum step lies 0.26 ± 0.05 V from that of the stack with no layer, for an unknown cause. So the zero of these shifts is unsure by about that much, and those from the blank were mostly more negative than the measured ones.", "threshold_shift_of_all_cells_V": {"mean": -0.271, "standard_error": 0.072, "cells": 125, "mean_from_the_stack_with_no_layer": -0.012}, "r2SCAN": {"vacuum_step_hafnia_less_silica_eV": -0.218, "slab_gap_eV": 1.475, "highest_filled_state_shares": {"O": 0.94, "Si": 0.0, "Hf": 0.03, "Nb": 0.02, "V": 0.0}, "lowest_empty_state_shares": {"O": 0.25, "Si": 0.0, "Hf": 0.01, "Nb": 0.02, "V": 0.71}, "threshold_shift_V": -1.283, "largest_force_left_eV_per_angstrom": 0.117, "dopants": {"Nb": {"effective_coordination_number": 5.11, "oxygen_bond_angstrom": 1.951, "share_of_its_oxygens_on_Si": 0.08, "share_of_its_oxygens_on_Hf": 0.42}, "V": {"effective_coordination_number": 3.78, "oxygen_bond_angstrom": 1.705, "share_of_its_oxygens_on_Si": 0.24, "share_of_its_oxygens_on_Hf": 0.19}}, "Si_O_Si_bridges": 45, "oxygens_on_one_Si": 6, "O_O_bonds": 0}, "structure_from_the_learned_potentials": {"cell_angstrom": [10.5, 10.5, 30.0], "elements": "O Si O O O O Si O O O Si O O O Si O O Si O Si O Si O O O Si O Si Si O Si Si O O O O Si O O O O O Si O O O O O Si Si Si Si O O O O O O O O Si O O Si Si Si O O Si O Si O O Hf O Hf Hf Hf Hf O Hf O Hf Hf O O Hf O Hf O Hf O Hf O O Hf O O O Hf O Hf O O O O O O O O O O Hf O O O O O O O O O O O Hf Hf Hf O Hf O O Hf O O O O Hf O Hf O Hf O O O O Nb O O O O O O Nb V O V V O O O O V O V O O O O O O V O", "tags": "0101000010011010010001010111010000100011110111101101010110111110100100111122112212211212121122221111122122211221212221111222122111121211122221211111111111111111111111111111", "positions_angstrom": [[2.121, 7.28, 5.347], [6.458, 8.413, 10.044], [10.264, 1.556, 8.082], [6.02, 2.446, 12.002], [2.691, 8.242, 7.836], [8.355, 8.876, 6.901], [4.831, 10.38, 6.231], [0.05, 10.174, 6.121], [7.802, 1.459, 10.364], [6.27, 8.581, 8.469], [0.687, 0.964, 6.858], [2.635, 9.027, 11.659], [1.449, 2.527, 10.043], [10.127, 7.461, 5.718], [1.793, 7.614, 11.554], [0.096, 8.623, 8.134], [5.405, 4.219, 6.497], [5.959, 5.42, 10.176], [1.073, 3.748, 7.687], [0.381, 2.865, 8.841], [3.674, 9.359, 5.652], [9.594, 4.408, 11.142], [3.021, 3.514, 5.824], [7.818, 9.236, 10.384], [0.8, 4.905, 5.363], [7.276, 2.846, 11.059], [8.488, 8.06, 13.133], [5.871, 1.074, 12.878], [0.868, 6.426, 5.931], [6.895, 4.086, 10.09], [1.425, 3.586, 6.111], [3.498, 0.993, 8.453], [4.831, 1.484, 5.756], [4.603, 10.494, 7.823], [0.533, 4.241, 11.848], [6.742, 6.724, 6.74], [9.913, 8.779, 6.672], [4.023, 2.496, 8.055], [3.453, 0.54, 10.032], [2.97, 3.611, 12.031], [9.118, 1.267, 13.935], [9.195, 5.957, 11.448], [6.857, 8.356, 6.983], [4.941, 5.16, 11.382], [2.713, 6.346, 11.87], [9.766, 3.837, 9.607], [6.672, 6.855, 10.456], [1.055, 6.288, 7.549], [3.618, 5.095, 12.288], [9.544, 6.81, 12.812], [1.317, 7.613, 8.439], [10.38, 0.735, 13.039], [0.813, 2.128, 5.708], [9.663, 0.082, 11.733], [2.126, 0.716, 7.601], [4.448, 0.359, 12.504], [4.019, 4.89, 16.907], [6.137, 9.443, 5.987], [8.528, 3.441, 11.921], [1.342, 7.396, 10.017], [3.898, 9.981, 11.214], [1.019, 1.78, 12.554], [3.925, 5.353, 13.856], [5.452, 5.758, 7.11], [8.123, 0.079, 11.203], [3.242, 7.932, 6.319], [4.287, 6.706, 6.503], [5.126, 9.021, 10.753], [4.372, 2.923, 6.512], [5.309, 5.519, 8.717], [1.538, 2.996, 11.616], [0.493, 7.527, 12.545], [0.836, 1.871, 20.957], [7.75, 5.725, 19.252], [2.623, 3.342, 22.632], [4.373, 4.757, 23.118], [4.438, 5.766, 19.362], [9.629, 3.207, 20.499], [4.373, 10.004, 23.131], [6.127, 5.869, 22.838], [6.104, 8.326, 20.528], [9.622, 3.339, 22.636], [0.873, 4.754, 23.118], [2.6, 8.367, 20.423], [8.059, 5.544, 17.049], [2.622, 0.617, 22.835], [9.557, 8.316, 20.572], [4.372, 8.63, 24.603], [0.797, 0.547, 19.404], [7.869, 3.381, 24.591], [4.595, 0.409, 19.038], [9.718, 9.665, 18.924], [9.624, 2.088, 24.22], [2.622, 8.591, 22.648], [4.369, 3.385, 24.589], [0.874, 10.002, 23.131], [6.335, 9.724, 19.11], [7.853, 4.469, 20.954], [7.887, 1.987, 20.882], [1.1, 5.542, 18.886], [4.025, 1.873, 17.679], [7.875, 4.754, 23.121], [0.872, 6.189, 24.649], [9.583, 1.736, 19.03], [4.373, 0.946, 24.648], [6.12, 3.344, 22.634], [6.12, 8.592, 22.648], [0.978, 4.471, 20.839], [8.792, 8.42, 15.95], [0.874, 0.944, 24.65], [0.876, 3.383, 24.589], [6.063, 6.956, 18.967], [2.623, 7.336, 24.227], [3.627, 3.093, 15.257], [7.878, 6.188, 24.651], [9.623, 0.611, 22.84], [6.125, 0.617, 22.837], [0.81, 9.67, 21.01], [6.124, 4.452, 19.042], [8.492, 3.22, 15.564], [8.023, 0.741, 16.466], [9.624, 5.867, 22.833], [9.621, 8.588, 22.646], [4.373, 6.19, 24.647], [6.088, 3.064, 20.503], [7.872, 10.002, 23.133], [6.123, 2.092, 24.218], [0.624, 10.236, 14.073], [2.557, 3.013, 20.567], [4.267, 1.914, 20.506], [2.581, 9.974, 19.138], [2.624, 2.093, 24.217], [4.424, 9.704, 20.901], [2.622, 5.869, 22.833], [0.692, 7.214, 20.256], [7.882, 7.142, 20.806], [7.905, 0.593, 19.427], [7.873, 0.943, 24.653], [9.624, 7.335, 24.227], [0.873, 8.63, 24.603], [6.125, 7.338, 24.229], [4.4, 4.481, 21.011], [7.868, 8.629, 24.605], [6.293, 1.687, 18.979], [0.451, 7.153, 17.35], [7.974, 5.041, 15.375], [7.976, 9.765, 21.013], [2.75, 6.879, 18.928], [0.611, 9.799, 16.854], [2.896, 4.306, 19.009], [1.239, 4.379, 17.189], [9.628, 4.795, 19.131], [2.709, 3.131, 17.203], [1.501, 0.008, 15.592], [6.256, 1.472, 14.421], [7.6, 8.224, 14.672], [7.907, 1.634, 15.143], [7.068, 0.07, 12.434], [1.679, 1.602, 16.02], [4.345, 7.204, 20.817], [4.644, 9.626, 17.318], [4.578, 9.028, 15.793], [3.026, 9.765, 15.215], [9.824, 8.33, 17.433], [4.382, 7.454, 15.884], [6.236, 9.249, 14.855], [9.318, 5.813, 14.115], [6.189, 4.321, 15.139], [8.814, 7.524, 18.55], [6.906, 6.75, 14.837], [4.467, 4.514, 15.314], [1.806, 2.153, 18.714]]}, "structure_after_r2SCAN": {"cell_angstrom": [10.5, 10.5, 30.0], "elements": "O Si O O O O Si O O O Si O O O Si O O Si O Si O Si O O O Si O Si Si O Si Si O O O O Si O O O O O Si O O O O O Si Si Si Si O O O O O O O O Si O O Si Si Si O O Si O Si O O Hf O Hf Hf Hf Hf O Hf O Hf Hf O O Hf O Hf O Hf O Hf O O Hf O O O Hf O Hf O O O O O O O O O O Hf O O O O O O O O O O O Hf Hf Hf O Hf O O Hf O O O O Hf O Hf O Hf O O O O Nb O O O O O O Nb V O V V O O O O V O V O O O O O O V O", "tags": "0101000010011010010001010111010000100011110111101101010110111110100100111122112212211212121122221111122122211221212221111222122111121211122221211111111111111111111111111111", "positions_angstrom": [[2.121, 7.28, 5.347], [6.559, 8.409, 10.022], [10.264, 1.556, 8.082], [6.164, 2.429, 11.993], [2.691, 8.242, 7.836], [8.355, 8.876, 6.901], [4.831, 10.38, 6.231], [0.05, 10.174, 6.121], [7.924, 1.497, 10.291], [6.27, 8.581, 8.469], [0.687, 0.964, 6.858], [2.783, 9.009, 11.617], [1.478, 2.499, 9.997], [10.127, 7.461, 5.718], [1.965, 7.598, 11.501], [0.096, 8.623, 8.134], [5.405, 4.219, 6.497], [6.066, 5.408, 10.126], [1.073, 3.748, 7.687], [0.381, 2.865, 8.841], [3.674, 9.359, 5.652], [9.689, 4.421, 11.099], [3.021, 3.514, 5.824], [7.93, 9.244, 10.268], [0.8, 4.905, 5.363], [7.38, 2.861, 11.017], [8.69, 7.999, 12.966], [6.042, 1.035, 12.841], [0.868, 6.426, 5.931], [7.0, 4.075, 10.01], [1.425, 3.586, 6.111], [3.498, 0.993, 8.453], [4.831, 1.484, 5.756], [4.603, 10.494, 7.823], [0.628, 4.236, 11.789], [6.742, 6.724, 6.74], [9.913, 8.779, 6.672], [4.023, 2.496, 8.055], [3.518, 0.542, 10.033], [3.073, 3.594, 11.903], [9.293, 1.044, 13.88], [9.356, 5.99, 11.298], [6.857, 8.356, 6.983], [5.114, 5.099, 11.363], [2.905, 6.324, 11.71], [9.786, 3.834, 9.579], [6.78, 6.843, 10.4], [1.055, 6.288, 7.549], [3.748, 5.055, 12.191], [9.758, 6.775, 12.68], [1.317, 7.613, 8.439], [10.536, 0.645, 12.901], [0.813, 2.128, 5.708], [9.812, 0.092, 11.555], [2.126, 0.716, 7.601], [4.601, 0.36, 12.469], [4.499, 4.634, 16.609], [6.137, 9.443, 5.987], [8.604, 3.495, 11.902], [1.389, 7.414, 10.007], [4.026, 9.988, 11.196], [1.114, 1.787, 12.508], [4.037, 5.295, 13.757], [5.452, 5.758, 7.11], [8.255, 0.091, 11.08], [3.242, 7.932, 6.319], [4.287, 6.706, 6.503], [5.257, 9.026, 10.758], [4.372, 2.923, 6.512], [5.309, 5.519, 8.717], [1.625, 2.986, 11.557], [0.714, 7.466, 12.526], [1.263, 1.623, 20.637], [8.169, 5.471, 18.964], [3.053, 3.076, 22.291], [4.804, 4.49, 22.777], [4.861, 5.523, 19.04], [10.049, 2.941, 20.16], [4.803, 9.737, 22.79], [6.558, 5.602, 22.497], [6.532, 8.083, 20.19], [10.052, 3.072, 22.295], [1.303, 4.487, 22.777], [3.016, 8.113, 20.092], [8.348, 5.348, 16.752], [3.053, 0.35, 22.494], [9.97, 8.06, 20.255], [4.802, 8.363, 24.262], [1.22, 0.295, 19.101], [8.299, 3.115, 24.25], [5.009, 0.171, 18.736], [10.171, 9.402, 18.578], [10.054, 1.821, 23.879], [3.052, 8.324, 22.307], [4.8, 3.118, 24.248], [1.304, 9.736, 22.79], [6.727, 9.475, 18.746], [8.28, 4.199, 20.623], [8.312, 1.73, 20.506], [1.524, 5.297, 18.555], [4.44, 1.679, 17.351], [8.305, 4.488, 22.78], [1.303, 5.922, 24.308], [10.021, 1.474, 18.69], [4.804, 0.679, 24.307], [6.55, 3.078, 22.293], [6.551, 8.325, 22.307], [1.401, 4.223, 20.484], [9.085, 8.271, 15.728], [1.304, 0.678, 24.309], [1.306, 3.116, 24.248], [6.49, 6.709, 18.647], [3.054, 7.069, 23.886], [3.962, 2.886, 14.903], [8.309, 5.922, 24.311], [10.053, 0.345, 22.499], [6.555, 0.35, 22.497], [1.228, 9.409, 20.677], [6.548, 4.201, 18.723], [8.702, 2.997, 15.473], [8.28, 0.518, 16.456], [10.055, 5.6, 22.493], [10.051, 8.321, 22.306], [4.803, 5.923, 24.306], [6.509, 2.812, 20.175], [8.302, 9.735, 22.792], [6.554, 1.826, 23.878], [0.863, 10.071, 13.768], [2.979, 2.774, 20.24], [4.677, 1.67, 20.176], [2.991, 9.73, 18.819], [3.054, 1.826, 23.876], [4.851, 9.455, 20.558], [3.052, 5.602, 22.492], [1.107, 6.967, 19.905], [8.303, 6.876, 20.504], [8.309, 0.351, 19.027], [8.304, 0.676, 24.312], [10.055, 7.068, 23.886], [1.304, 8.363, 24.262], [6.555, 7.071, 23.888], [4.816, 4.224, 20.671], [8.299, 8.362, 24.264], [6.688, 1.45, 18.647], [0.831, 6.913, 17.016], [8.26, 4.843, 15.092], [8.401, 9.509, 20.631], [3.17, 6.632, 18.592], [1.008, 9.52, 16.499], [3.316, 4.061, 18.669], [1.673, 4.18, 16.836], [10.039, 4.539, 18.783], [3.089, 2.867, 16.887], [1.82, -0.207, 15.248], [6.47, 1.324, 14.396], [7.85, 8.077, 14.524], [8.123, 1.42, 15.124], [7.225, 0.056, 12.323], [2.024, 1.373, 15.717], [4.766, 6.962, 20.48], [4.93, 9.47, 16.998], [4.831, 8.829, 15.498], [3.318, 9.542, 14.82], [10.22, 8.096, 17.149], [4.642, 7.264, 15.641], [6.484, 9.095, 14.626], [9.584, 5.712, 13.92], [6.517, 4.15, 14.62], [9.207, 7.284, 18.254], [7.185, 6.588, 14.684], [4.806, 4.306, 15.001], [2.204, 1.909, 18.387]]}, "run_times": ["melt and quench of 2 cells with the learned potential PET-MAD, 64 runs (172 atoms): 3,737 to 7,446 s each on 4 vCPUs (AMD EPYC, Intel Xeon).", "r²SCAN relaxation, 128 runs (172 atoms): 113 to 1,363 s each on 16 vCPUs (AMD EPYC, Intel Xeon).", "HSE06 single point, 4 runs (172 atoms): 660 to 1,230 s each on 16 vCPUs (AMD EPYC, Intel Xeon)."]}